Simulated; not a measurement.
{"formula": "LaPdSn2", "space_group": "Cmcm", "property": "phonon spectrum", "method": {"name": "harmonic phonons by finite displacements in r²SCAN", "program": "Our DFT code for the forces and phonopy 4.13 for the interpolation, with our own scripts for the force constants and sums", "known_error": "In our tests of r²SCAN, 11 of 136 crystals with a measured structure had an imaginary mode, and in 7 crystals whose lowest mode was at 20i to 73i cm⁻¹, VASP's lay within 9 cm⁻¹ of it."}, "notes": ["The force constants are from frozen waves at 13 distinct wavevectors, on a superlattice that is at least 13 Å across. The softest waves were calculated again with more k-points.", "The electrons are smeared by 0.15 eV, which weakens any anomaly that comes from the Fermi surface.", "The zone's boundary is listed only where a wave doubles the cell.", "In a metal an imaginary mode can depend on the functional: in our test on a compound without moments, one of about 70i cm⁻¹ in r²SCAN was a real 75 in PBEsol.", "The k-points can move a metal's low modes far: in our tests a denser mesh raised one by half in one metal, and made a large imaginary one real in another.", "The dispersion's lines are in the reciprocal axes of the conventional cell, and run from Γ up to the wave that doubles the primitive cell. A point with * is interpolated, which is least sure for the lowest branches, and can make a real mode imaginary.", "A negative frequency is an imaginary one.", "Wavevectors q are in the reciprocal axes of the conventional cell. After ≡ comes the shortest equivalent one.", "The values leave out spin–orbit coupling."], "caution": "Some of these results are doubtful; see the notes after them.", "structure": {"cell": {"a": 4.55, "b": 19.174, "c": 4.653}, "sites": [["La", "4c", 0, 0.1086, 0.25], ["Pd", "4c", 0, 0.3229, 0.25], ["Sn", "4c", 0, 0.4583, 0.25], ["Sn", "4c", 0, 0.7484, 0.25]], "relaxed_in": "r²SCAN", "starting_structure": "a calculated one from the Materials Project"}, "values": {"has_imaginary_modes": true, "most_imaginary_frequency_cm-1": -14, "most_imaginary_at": "q = (0, 1/2, 0)", "highest_frequency_cm-1": 210, "optical_frequencies_at_gamma_cm-1": [-10, 52, 52, 60, 68, 77, 80, 81, 93, 99, 103, 116, 121, 141, 158, 160, 172, 185, 187, 198, 206], "frequencies_at_zone_boundary_cm-1": {"q = (1, 0, 0) ≡ (0, 1, 0)": [-13, 32, 35, 38, 39, 59, 61, 62, 65, 79, 87, 93, 95, 98, 101, 120, 158, 159, 160, 172, 184, 187, 191, 208], "q = (1, 0, 1/2) ≡ (0, 1, 1/2)": [48, 48, 51, 51, 61, 61, 70, 70, 81, 81, 91, 91, 103, 103, 136, 136, 153, 153, 167, 167, 175, 175, 204, 204], "q = (0, 0, 1/2)": [50, 50, 57, 57, 58, 58, 70, 70, 83, 83, 91, 91, 103, 103, 135, 135, 152, 152, 168, 168, 175, 175, 204, 204], "q = (1/2, 1/2, 0)": [51, 52, 55, 57, 62, 69, 72, 73, 81, 81, 84, 88, 97, 108, 110, 151, 156, 159, 167, 171, 172, 174, 197, 208], "q = (1/2, 1/2, 1/2)": [51, 51, 56, 56, 62, 62, 81, 81, 92, 92, 95, 95, 116, 116, 130, 130, 135, 135, 165, 165, 174, 174, 208, 208]}, "dispersion_cm-1": {"(ζ, 0, 0)": {"ζ = 0": [-10, 0, 0, 0, 52, 52, 60, 68, 77, 80, 81, 93, 99, 103, 116, 121, 141, 158, 161, 172, 185, 187, 198, 206], "ζ = 1/4*": [31, 36, 40, 53, 57, 59, 62, 74, 79, 83, 87, 93, 96, 97, 114, 132, 145, 162, 166, 172, 175, 181, 199, 207], "ζ = 1/2": [48, 54, 56, 57, 61, 70, 72, 72, 81, 84, 85, 86, 96, 108, 110, 151, 156, 159, 168, 171, 172, 174, 197, 208], "ζ = 3/4*": [31, 34, 43, 44, 51, 63, 71, 82, 82, 82, 90, 91, 92, 100, 101, 126, 160, 162, 162, 172, 178, 181, 193, 209], "ζ = 1": [-13, 32, 35, 38, 39, 59, 61, 62, 65, 79, 87, 93, 95, 98, 101, 120, 158, 159, 160, 172, 184, 187, 191, 208]}, "(0, ζ, 0)": {"ζ = 0": [-10, 0, 0, 0, 52, 52, 60, 68, 77, 80, 81, 93, 99, 103, 116, 121, 141, 158, 161, 172, 185, 187, 198, 206], "ζ = 1/4*": [-13, 9, 12, 17, 51, 51, 60, 68, 77, 79, 82, 94, 99, 102, 113, 120, 145, 158, 161, 172, 185, 187, 197, 207], "ζ = 1/2": [-14, 19, 21, 33, 47, 48, 60, 67, 76, 78, 84, 94, 99, 102, 104, 119, 151, 158, 160, 172, 184, 187, 195, 207], "ζ = 3/4*": [-13, 27, 29, 42, 43, 47, 61, 66, 70, 79, 86, 95, 96, 98, 101, 120, 157, 158, 160, 172, 184, 187, 193, 208], "ζ = 1": [-13, 32, 35, 38, 39, 59, 61, 62, 65, 79, 87, 93, 95, 98, 101, 120, 158, 159, 160, 172, 184, 187, 191, 208]}, "(0, 0, ζ)": {"ζ = 0": [-10, 0, 0, 0, 52, 52, 60, 68, 77, 80, 81, 93, 99, 103, 116, 121, 141, 158, 161, 172, 185, 187, 198, 206], "ζ = 1/8*": [11, 17, 18, 36, 52, 53, 68, 68, 76, 81, 83, 92, 96, 102, 118, 121, 141, 160, 162, 171, 181, 186, 200, 206], "ζ = 1/4*": [28, 33, 34, 53, 54, 67, 69, 72, 82, 82, 87, 91, 91, 99, 119, 129, 141, 165, 165, 169, 174, 184, 202, 205], "ζ = 3/8*": [41, 48, 48, 53, 57, 64, 69, 76, 82, 85, 89, 95, 95, 99, 124, 141, 141, 162, 167, 169, 170, 180, 203, 205], "ζ = 1/2": [50, 50, 57, 57, 58, 58, 70, 70, 83, 83, 91, 91, 103, 103, 135, 135, 152, 152, 168, 168, 175, 175, 204, 204]}}, "density_of_states": {"bin_width_cm-1": 20, "percent_of_modes": [1, 4, 16, 12, 21, 8, 5, 6, 17, 3, 7], "percent_imaginary": 0.1}, "mean_frequency_cm-1": null, "zero_point_energy_meV_per_atom": null, "vibrational_entropy_J_per_K_mol_atoms": null, "isochoric_heat_capacity_J_per_K_mol_atoms": null}, "ground_state": {"method": "r²SCAN", "program": "our DFT code", "energy_above_hull_meV_per_atom": 0, "magnetic_order": "none"}, "notes_on_the_results": {"notes": ["There are imaginary modes at 3 of the 13 wavevectors that were calculated. The lowest calculated mode is 14i cm⁻¹ at q = (0, 1/2, 0). It has 81% of its kinetic energy on Sn and 15% on La, and moves the atoms mostly along a. Sn moves furthest. So the crystal, as calculated, would probably distort at 0 K, unless zero-point motion prevents it. Heat can make such a structure stable, which harmonic phonons can't show.", "The sums over the modes don't count as values, since they need every mode to be real. With every imaginary mode, which is 0.1% of all, taken as a real one of the same size, the sums over the zone give a mean frequency of 111 cm⁻¹, a zero-point energy of 20.6 meV per atom, and at 298 K an entropy of 44.1 and a heat capacity of 24.2 J/(K·mol of atoms)."]}, "run_times": {"this_property": ["Our DFT code, r²SCAN single point, 91 runs: from 21 s (8 atoms, 512 k-points) to 16 min (64 atoms, 64 k-points) on 16 vCPUs, summing to 7.3 h.", "phonopy, phonon spectrum and thermal properties from given force constants (8 atoms): 2 s on 4 vCPUs (Intel Xeon).", "phonopy, phonon density of states from given force constants (8 atoms): 1 s on 4 vCPUs (Intel Xeon).", "phonopy, phonon dispersion from given force constants (8 atoms): 1 s on 4 vCPUs (Intel Xeon).", "Together these used 116 vCPU-hours."]}}